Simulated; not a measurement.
{"formula": "Ca2YIn", "space_group": "P4mm", "property": "electric field gradients and quadrupole couplings", "method": {"name": "r²SCAN", "program": "dft", "known_error": "In our tests on 74 crystals, none a known magnet or with a U, 83 quadrupole couplings lay typically 10% from the measured ones, but small ones can be far off, and in four salts with nearly degenerate d orbitals Fe's Mössbauer splittings were mostly 1.6 to 3 times too large."}, "notes": ["The gradients are for atoms at rest. Vzz is the tensor's principal value of largest size. A coupling is the size of eQVzz/h, for the isotope's tabulated quadrupole moment Q (Stone, IAEA, INDC(NDS)-0833, 2021). A site's number counts its element's sites in the structure's order.", "Spin–orbit coupling is left out, which can move the gradients at and beside In. In our tests it moved some heavy elements' by next to nothing, and Bi's in Bi₂Se₃ by over half.", "The gradients are those of the magnetic state, whose order, uneven filling of the orbitals or slight distortion can give a site a gradient or an asymmetry that the structure's symmetry forbids. Where it makes a site's atoms differ, the largest is given. An NQR line leaves out the hyperfine field of that order, which would split it."], "caution": "Some of these results are doubtful; see the notes after them.", "structure": {"cell": {"a": 3.734, "c": 9.735}, "sites": [["Ca", "1a", 0, 0, 0], ["Ca", "1b", 0.5, 0.5, 0.3143], ["Y", "1a", 0, 0, 0.5996], ["In", "1b", 0.5, 0.5, 0.7916]], "relaxed_in": "r²SCAN", "starting_structure": "a calculated one from the Alexandria database"}, "values": {"sites": {"Ca1": {"Vzz_1e21_V_per_m2": -0.7, "asymmetry": 0.01, "isotope": "43Ca", "quadrupole_coupling_size_MHz": 0.689, "highest_NQR_line_MHz": 0.148}, "Ca2": {"Vzz_1e21_V_per_m2": -0.36, "asymmetry": 0.03, "isotope": "43Ca", "quadrupole_coupling_size_MHz": 0.352, "highest_NQR_line_MHz": 0.075}, "Y": {"Vzz_1e21_V_per_m2": -0.15, "asymmetry": 0.05}, "In": {"Vzz_1e21_V_per_m2": -6.94, "asymmetry": 0.0, "Vzz_axis": "along c", "isotope": "115In", "quadrupole_coupling_size_MHz": 130, "highest_NQR_line_MHz": 21.6}}}, "ground_state": {"method": "r²SCAN", "program": "dft", "energy_above_hull_meV_per_atom": 105, "magnetic_order": "ferromagnetic", "kind_of_order_is_decided_in_this_method": false}, "notes_on_the_results": {"notes": ["By Löwdin's projections, In's p orbital along the axis of Vzz holds 1.03 electrons, and the two across it 0.76 each on average. These counts move charge from anions to cations, so they compare only between sites with like neighbours, and to about 0.03 electron. In our tests such counts followed large changes of a gradient, but not always those of about 10%.", "At Ca1, Ca2 and Y, a coarser mesh of k-points may change the gradient by up to a quarter, or by 0.04 × 10²¹ V/m² where it is small.", "The remaining notes are on the crystal's structure and ground state.", "The magnetic order is undecided, since an order that lay near or below parallel spins in rougher runs has no final run on this structure. DFT often gives a metal weak moments that the real one lacks, so this one's may not be real."]}, "run_times": {"this_property": ["r²SCAN single point with electric field gradients, 2 runs (8 atoms, spin-polarised): 86 s (720 k-points) and 2.4 min (1,620 k-points) on 16 vCPUs (AMD EPYC).", "r²SCAN single point (8 atoms, 800 k-points, spin-polarised): 2.1 min on 16 vCPUs (Intel Xeon).", "Together these used 95 vCPU-minutes."]}}